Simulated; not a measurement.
{"formula": "LiC12", "space_group": "P6/mmm", "property": "one free layer's structure and bands, and the energy to peel it off the crystal", "method": {"name": "r²SCAN+rVV10", "program": "dft", "known_error": "In our tests its exfoliation energies lay within the wide scatter of measurements for three crystals and 35% under the one measurement for a fourth, and of gapless layers only graphene has been compared, whose work function it put 0.3 eV too low."}, "notes": ["The layer's values leave out spin–orbit coupling.", "The shortest contact between the crystal's layers is C–C.", "The layer was relaxed with about 14 Å of vacuum between its images, keeping its symmetry, and wasn't tested for distortions or unstable vibrations. Its cell is converged to about 0.3% by its stress, with any steps made between relaxations in fixed cells.", "The space group and the ground state are the bulk crystal's, as are the sizes of the errors in the later notes, though their warnings about the method hold for the layer too."], "structure": {"free_layer": {"layer_group_in_its_standard_setting": "p6/mmm", "cell": {"a": 4.278, "b": 4.278, "gamma": 120.0}, "columns": ["element", "x", "y", "height_Å"], "atoms": [["Li", 0.0, 0.0, 0.0], ["C", 0.0, 0.3333, -1.846], ["C", 0.0, 0.6667, -1.846], ["C", 0.3333, 0.0, -1.846], ["C", 0.3333, 0.3333, -1.846], ["C", 0.6667, 0.0, -1.846], ["C", 0.6667, 0.6667, -1.846], ["C", 0.0, 0.3333, 1.846], ["C", 0.0, 0.6667, 1.846], ["C", 0.3333, 0.0, 1.846], ["C", 0.3333, 0.3333, 1.846], ["C", 0.6667, 0.0, 1.846], ["C", 0.6667, 0.6667, 1.846]], "relaxed_in": "r²SCAN+rVV10"}, "bulk_crystal": {"cell": {"a": 4.278, "c": 6.946}, "sites": [["Li", "1a", 0, 0, 0], ["C", "12n", 0.3332, 0, 0.2666]], "relaxed_in": "r²SCAN+rVV10", "starting_structure": "a calculated one from the Materials Project"}}, "values": {"exfoliation_energy_meV_per_Å2": 28.9, "exfoliation_energy_meV_per_atom": 35, "layer_band_gap_eV": 0.0, "layer_states_at_fermi_level_per_eV_per_atom": 0.17, "layer_work_function_eV": 3.29, "layer_magnetic_order": "none", "layer_thickness_between_outermost_nuclei_Å": 3.69, "layer_strain_when_freed_percent": 0.0, "layer_spacing_in_the_crystal_Å": 6.95, "shortest_contact_between_layers_Å": 3.24}, "ground_state": {"method": "r²SCAN+rVV10", "program": "dft", "energy_above_hull_meV_per_atom": 0, "magnetic_order": "none"}, "run_times": {"this_property": ["r²SCAN+rVV10 single point, 4 runs (13 atoms, 1,690 k-points): 7 to 18 s each on 16 vCPUs (AMD EPYC), summing to 45 s.", "r²SCAN+rVV10 single point, 2 runs (13 atoms, 169 k-points, cell with vacuum): 10 to 11 s each on 4 vCPUs (AMD EPYC).", "r²SCAN+rVV10 relaxation in a fixed cell, 2 runs (13 atoms, 169 k-points, cell with vacuum): 8 s (5 steps) and 9 s (2 steps) on 16 vCPUs (AMD EPYC).", "r²SCAN+rVV10 single point with band energies (13 atoms, 169 k-points, bands at 90 k-points, cell with vacuum): 13 s on 16 vCPUs (AMD EPYC).", "Together these used 21 vCPU-minutes."]}}